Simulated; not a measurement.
{"formula": "V5Sb(PO4)6", "space_group": "P1", "property": "orbital make-up of the electronic states", "method": {"name": "r²SCAN+U (U = 1 eV on V), with Löwdin's projections of the states", "program": "our DFT code", "known_error": "In our tests on eleven compounds of Cr to Ni, VASP's U, which acts on other orbitals than our DFT code's, gave the d states 1 to 9 points more of the valence edge, in one made the lowest empty state another band's, and moved the d states' centre up by up to 0.4 eV and the anion's p down by up to 0.6 in the five where those were compared, while another choice of orbitals often changes a share by 10 to 60% of itself."}, "notes": ["Our DFT code projects the states on free atoms' orbitals, made orthogonal by Löwdin's method, and our own script averages over energy, so counts and shares are approximate.", "A shell's centre is the mean energy of the middle 80% of its filled states, over all its element's atoms, and its marks are the means around their 10% and 90% points. Its count includes its share of the bonds, so a formally empty shell has one too.", "What a shell has below the lowest energy that is counted, as in the 2s bands of N, O and F, is left out, so its count can be short.", "Energies are from the valence-band top, and states are counted down to −12 eV, or −17 for Sb 5s. A shell may have gaps between its marks, so its centre is a mean and needn't be a level. Weight in a distant band can pull a mark far out, and the centre too.", "The U lowers the filled states of the shell that it acts on and raises the empty ones, so these figures depend on its size.", "The shares of the highest filled and the lowest empty state are means over any states that are degenerate with them. Those within 0.3 eV can differ, since a flatter band nearby can outweigh that state.", "The rest of the states lies in shells that aren't named, such as most elements' outer s, or in no orbital, as between the atoms. Most metals' empty p shells aren't projected on, so their neighbours' counts and shares take in part of that weight.", "These states are calculated without spin–orbit coupling, which would split Sb 5p.", "The remaining notes are on the crystal's structure and ground state.", "In our tests on oxides, the gap in r²SCAN with a U missed measured ones by 0.5 eV on average, and was about as often too wide as too narrow.", "r²SCAN+U can choose the wrong magnetic order, or give one to a crystal that really has none.", "With a U, an order of the d orbitals can distort a crystal far more than it really does."], "caution": "The crystal's structure or ground state is in some doubt; see the notes after the results.", "values": {"filled_shells": {"V 3d": {"electrons_per_atom": 3.0, "centre_eV": -2.77, "lower_mark_eV": -7.5, "upper_mark_eV": -0.3}, "Sb 5s": {"electrons_per_atom": 1.8, "centre_eV": -6.45, "lower_mark_eV": -11.3, "upper_mark_eV": -0.6}, "Sb 5p": {"electrons_per_atom": 1.3, "centre_eV": -5.91, "lower_mark_eV": -8.9, "upper_mark_eV": -2.3}, "P 3p": {"electrons_per_atom": 1.0, "centre_eV": -6.91, "lower_mark_eV": -8.3, "upper_mark_eV": -4.0}, "O 2p": {"electrons_per_atom": 5.0, "centre_eV": -4.74, "lower_mark_eV": -8.3, "upper_mark_eV": -2.2}}, "shares_within_0.3_eV_of_the_valence_band_top_percent": {"V 3d": 80, "O 2p": 17, "P 3p": 1, "the rest": 2}, "shares_within_0.3_eV_of_the_conduction_band_bottom_percent": {"V 3d": 84, "O 2p": 14, "P 3p": 1, "the rest": 1}, "shares_of_the_highest_filled_state_percent": {"V 3d": 78, "O 2p": 19, "P 3p": 1, "the rest": 2}, "shares_of_the_lowest_empty_state_percent": {"V 3d": 85, "O 2p": 12, "P 3p": 1, "the rest": 2}, "other_spins_edge_below_the_valence_band_top_eV": 0.31, "other_spins_edge_above_the_conduction_band_bottom_eV": 0.97, "top_and_bottom_have_opposite_spins": false}, "structure": {"cell": {"a": 8.236, "b": 8.332, "c": 8.354, "alpha": 62.74, "beta": 63.36, "gamma": 63.35}, "sites": [["V", "1a", 0, 0, 0], ["V", "1a", 0.1472, 0.1418, 0.1427], ["V", "1a", 0.3536, 0.3555, 0.3591], ["V", "1a", 0.5052, 0.5048, 0.5008], ["V", "1a", 0.6532, 0.6502, 0.6493], ["Sb", "1a", 0.8454, 0.8423, 0.8432], ["P", "1a", 0.0745, 0.4448, 0.7541], ["P", "1a", 0.2556, 0.9506, 0.5482], ["P", "1a", 0.4434, 0.753, 0.0707], ["P", "1a", 0.5487, 0.2572, 0.9524], ["P", "1a", 0.7553, 0.0719, 0.4423], ["P", "1a", 0.9503, 0.5459, 0.254], ["O", "1a", 0.0689, 0.2448, 0.9032], ["O", "1a", 0.0818, 0.5739, 0.8296], ["O", "1a", 0.0956, 0.9386, 0.7464], ["O", "1a", 0.1064, 0.5014, 0.3303], ["O", "1a", 0.1946, 0.9825, 0.387], ["O", "1a", 0.2397, 0.9006, 0.0669], ["O", "1a", 0.2703, 0.4181, 0.5956], ["O", "1a", 0.3245, 0.1092, 0.509], ["O", "1a", 0.3912, 0.1909, 0.9798], ["O", "1a", 0.4122, 0.7539, 0.5732], ["O", "1a", 0.414, 0.5933, 0.2654], ["O", "1a", 0.5044, 0.3246, 0.1101], ["O", "1a", 0.5243, 0.6876, 0.9021], ["O", "1a", 0.5682, 0.8332, 0.082], ["O", "1a", 0.5756, 0.4124, 0.7538], ["O", "1a", 0.5951, 0.2654, 0.4163], ["O", "1a", 0.6876, 0.9018, 0.5183], ["O", "1a", 0.7509, 0.0976, 0.9414], ["O", "1a", 0.7508, 0.572, 0.4081], ["O", "1a", 0.8349, 0.0759, 0.5714], ["O", "1a", 0.9045, 0.0703, 0.2433], ["O", "1a", 0.9051, 0.5222, 0.6838], ["O", "1a", 0.9434, 0.7465, 0.0952], ["O", "1a", 0.981, 0.3901, 0.1898]], "relaxed_in": "r²SCAN+U (U = 1 eV on V)", "starting_structure": "a calculated one from the Materials Project"}, "ground_state": {"method": "r²SCAN+U", "program": "our DFT code", "energy_above_hull_meV_per_atom": 92, "magnetic_order": "ferrimagnetic", "kind_of_order_is_decided_in_this_method": false}, "notes_on_the_results": {"notes": ["The remaining notes are on the crystal's structure and ground state.", "The crystal's relaxation began in space group R3 with 36 atoms in the primitive cell, and didn't keep that symmetry.", "The magnetic order is undecided, since the lowest states are too close to rank with confidence.", "The electrons with a U may settle in several states, and this is the lowest that a search found in this cell."]}, "run_times": {"this_property": ["Our DFT code, r²SCAN+U single point with density of states (36 atoms, 4×4×4 k-mesh, 8×8×8 k-mesh for the density of states, spin-polarised): 11 min on 16 vCPUs (AMD EPYC)."]}}